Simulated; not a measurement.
{"property": "binding of a point defect to a dislocation", "host": "AlAs", "host_structure": "zinc-blende", "dislocation": "perfect 60° dislocation", "burgers_vector": "1/2⟨110⟩, 4.02 Å long", "line": "⟨110⟩", "glide_plane": "{111}", "core": "Al core", "form": "glide set, with a 5/7 ring and a single period (rings as seen along the line)", "defect": "Ga in place of Al", "series": ["Substitutes for Al, and its vacancy, at the perfect 60° dislocation (Al core) in AlAs, by defect", "Ga in place of Al at the dislocations of AlAs, by dislocation"], "definition": "The defect's energy in the perfect crystal less that at its best place found at the core, each over the same cell without it, so that a positive value means attraction. The defect is defined by the atoms added and removed, and may take any shape. The main value has the Fermi level at the middle of each method's own gap, and on each side the charge that HSE06 makes stable there, among those found. The cores' own bands keep their filling.", "cell": "A periodic cell of 576 atoms, 16.1 Å long along the line, has two straight dislocations of opposite sign. Each lies 20 Å from the nearest other, and the cell was strained to cancel its mean stress, except along the line. They were begun undissociated, and the cell is too small for widely split partials. The two cores are chemically unlike, and can carry opposite charges, which shifts each one's electrostatic potential. One dislocation takes the defect.", "method": "Plane-wave PAW DFT in our DFT code, at 0 K, with no vibrations or spin–orbit coupling. Every run has a cutoff of 330 eV (the middle of its fade, and below the program's default for many elements), with our DFT code's larger frozen core for As, and Gaussian smearing of 0.01 eV. r²SCAN relaxed the structures, at its own lattice. The values in HSE06 and a dielectric-dependent r²SCAN hybrid (12.1% exact exchange, which is 1/ε∞ in r²SCAN) are single points on those. Each supercell's energy follows our DFT code's search for lower electronic states, magnetic ones included. The reference is a perfect supercell of 576 atoms with the same length along the line. Forces are under 0.02 eV/Å, at the k-point (¼, ¼, ¼). Charged cells have Kumagai and Oba's correction, with r²SCAN's static permittivity (a mean of 10.3), and the two cells are aligned by the potential at the atoms farthest from the cores. A charge counts only where our own test finds its carriers bound to the defect, and not spread through the cell or along a core. A carrier that only a hybrid's own relaxation would trap is missed.", "search": "At the core the learned potential PET-MAD made 56 relaxations, from unlike sites and from random leaps. At each charge of the main search another learned potential relaxed 34 starts. DFT relaxed 21 structures: the lowest of those and some sites picked for their strain or bonding, and at other charges its own lowest and some with a bond opened. The perfect crystal was searched likewise, with 3 in DFT.", "known_errors": "This kind of calculation missed its small check against measurements. In Si, r²SCAN binds neutral O 44% and neutral B 90% more strongly than measured, and neutral Au 53% more weakly, though measurements average over sites. A weaker check of sites, mostly against images of nitride alloys, passed with 9 of 10: in eight cases in GaN, AlN and diamond (four from one experiment) r²SCAN puts the solute on the observed side of the core, as its size alone would, and in GaN it picks the dislocation that gathers more Al, but not the one that gathers more Mg. Binding energies in other hosts, and the charge levels, are unchecked. In 15 repeats, a cell with 1.8 times the atoms changed r²SCAN's binding by 0.025 eV (3%) on average, and by up to 0.08 eV (20%) for a charged dopant in GaAs. In 5, a longer line changed it by 0.016 eV (1%) on average. In 29 random cases, two searches from different seeds, one twice as wide and neither with exchanges of atoms, gave main values within 0.05 eV in 25. For a vacancy and an interstitial in SiC they differed by 0.6 and 0.7 eV (19 and 66%). In 6 cases the energy at some charge differed by over 0.1 eV, so the other charges and the levels are less sure. On 67 bindings in 14 semiconductors, r²SCAN in VASP differed by 0.024 eV (2%) on average, and at most by 0.18 eV (43%), for Cu in InP. That leaves out five in which VASP ended in another spin state, and those in which it gave no value. In 58 tests of r²SCAN, PBEsol and RPBE on small cells, these settings gave forces within 0.5% of those at 600 eV with the default cores.", "charge": {"at_the_core": 0, "in_the_perfect_crystal": 0}, "binding_energy_eV": {"r²SCAN": 0.6, "HSE06": 0.54, "dielectric-dependent r²SCAN hybrid": 0.59}, "agreement": "All find attraction. They span 0.06 eV, or 10% of their mean size.", "by_charge": {"+2": {"r²SCAN at the core": "changes the other dislocation's bonds, probably by passing carriers to it", "r²SCAN in the perfect crystal": "leaves holes in a band"}, "0": {"r²SCAN at the core": "2 As + 1 Al at 2.39–2.47 Å, 0.0 μB", "r²SCAN in the perfect crystal": "4 As at 2.46 Å, 0.0 μB", "binding_eV": {"r²SCAN": 0.6, "HSE06": 0.54}}, "−1": {"r²SCAN at the core": "2 As + 1 Al at 2.39–2.47 Å, 1.0 μB, but not stable while the clean core is neutral, so the core itself may hold these carriers", "r²SCAN in the perfect crystal": "not calculated"}, "−2": {"r²SCAN at the core": "2 As + 1 Al at 2.39–2.47 Å, 0.0 μB, but not stable while the clean core is neutral, so the core itself may hold these carriers", "r²SCAN in the perfect crystal": "leaves electrons in a band"}}, "charge_levels": {"about": "Transitions between the charges that count, in eV above the perfect crystal's valence edge, so with no shallow, hydrogen-like ones. HSE06 has only the charges that r²SCAN makes stable, or nearly so, in or near its gap, at the core or in the crystal. The core's are given only within the window in which the clean core stays neutral, as judged by the clean array's bands and by opening or forming a bond to trap two carriers, with like trials of one.", "r²SCAN": {"crystal's_gap": 1.81, "in_the_perfect_crystal": "none found", "window": [0.4, 1.21], "at_the_core": "none found", "binding_eV_with_the_Fermi_level_at_the_window's_ends": [0.6, 0.6]}, "HSE06": {"crystal's_gap": 2.09, "in_the_perfect_crystal": "none found", "window": [0.43, 1.48], "at_the_core": "none found", "binding_eV_with_the_Fermi_level_at_the_window's_ends": [0.54, 0.55]}}, "by_place": {"about": "r²SCAN's binding at each unlike place that it relaxed, with the charge 0 there and in the perfect crystal.", "columns": ["x from the core's middle (Å)", "y", "the clean site's volume (% over the crystal's)", "nearest atoms", "binding (eV)"], "rows": [[-0.1, 1.0, 18.6, "2 As + 1 Al at 2.39–2.47 Å", 0.6], [2.2, 0.8, 0.7, "3 As + 1 Al at 2.42–2.50 Å", 0.28], [-1.6, 4.0, -6.5, "4 As at 2.40–2.48 Å", 0.0], [-9.5, -9.4, 0.1, "4 As at 2.46–2.47 Å", 0.0, "between the dislocations"]]}, "structures_in_r²SCAN": {"about": "Of the main states. Atoms are given in Å from the guest, with z along the line, and at the core y normal to {111}. The crystal's nearest neighbours are 2.46 Å apart. A Löwdin charge depends on its basis, and suits only a comparison of the two places.", "clean_core": {"period_ang": 4.02, "in_8.03_ang_of_line": {"rings_of_3_4_5_or_7_atoms": {"5": 2, "7": 6}, "atoms_without_their_four_usual_neighbours": {"Al bonded to 1 Al and 2 As": 2, "Al bonded to 1 Al and 3 As": 2}}, "shortest_and_longest_bonds_ang": {"Al–As": [2.38, 2.64], "Al–Al": [2.53, 2.53]}, "least_and_greatest_bond_angle_deg": [92, 141]}, "at_the_core": {"ang_from_the_core's_middle": 1.0, "side": "the extra half-plane's (compressed)", "clean_site's_Voronoi_volume_percent_over_the_crystal's": 18.6, "clean_site's_neighbours": {"Al": 1, "As": 2}, "electron's_potential_energy_at_the_clean_site_over_the_far_atoms'_eV": -0.04, "nearest_atoms": "2 As + 1 Al at 2.39–2.47 Å", "ang_off_its_site": 0.08, "host_atoms_that_moved_over_0.3_bonds": 0, "Lowdin_charge_e": 0.09, "moment_added_to_the_cell_muB": 0.0, "atoms": ["Ga 0.00 0.00 0.00", "As -2.03 -1.23 -0.28", "As -0.38 2.22 -0.94", "Al 2.36 -0.15 0.71", "Al -1.53 3.02 1.08", "Al -3.26 -0.38 1.67", "As 3.26 -1.24 -1.32", "Al 1.86 3.08 -1.07", "As 2.91 2.21 0.91", "As -0.39 2.24 3.07", "Al -1.35 -3.63 0.07", "Al -3.26 -0.38 -2.34", "Al -0.06 0.05 -4.04", "Al 2.34 -0.17 -3.29", "Al -0.08 0.06 4.05", "As 3.23 -1.23 2.70"]}, "in_the_perfect_crystal": {"nearest_atoms": "4 As at 2.46 Å", "ang_off_its_site": 0.0, "host_atoms_that_moved_over_0.3_bonds": 0, "Lowdin_charge_e": 0.12, "moment_added_to_the_cell_muB": 0.0, "relaxation_volume_from_the_cell's_pressure_ang3": -0.2, "atoms": ["Ga 0.00 0.00 0.00", "As 0.00 2.46 0.00", "As -2.32 -0.82 0.00", "As 1.16 -0.82 -2.01", "As 1.16 -0.82 2.01", "Al 2.32 3.28 0.00", "Al 3.48 0.00 -2.01", "Al 3.48 0.00 2.01", "Al 1.16 -3.28 -2.01", "Al 1.16 -3.28 2.01", "Al -1.16 3.28 2.01", "Al -3.48 0.00 2.01", "Al -2.32 -3.28 0.00", "Al -1.16 3.28 -2.01", "Al -3.48 0.00 -2.01", "Al 0.00 0.00 -4.02", "Al 0.00 0.00 4.02"]}}, "run_times": ["r²SCAN relaxation of the host alone in the dipole's cell, with a search for lower electronic states, in our DFT code (576 atoms): 31 s on one H100.", "a search of a defect's sites and shapes, with the learned potential PET-MAD, 2 runs (576 atoms): 207 to 309 s each on 16 vCPUs (AMD EPYC, AMD EPYC 9755).", "r²SCAN relaxation of the defect in the dipole's cell, with a search for lower electronic states, in our DFT code, 21 runs (576 atoms): 30 to 214 s each on one H100.", "relaxations with a learned potential, and not DFT, 7 runs (576 atoms): 4 to 11 s each on one shared H100.", "r²SCAN relaxation of the host after the guest has left, in the dipole's cell, with a search for lower electronic states, in our DFT code, 4 runs (576 atoms): 32 to 52 s each on one H100.", "HSE06 single point of the defect in the dipole's cell, with a search for lower electronic states, in our DFT code, 3 runs (576 atoms): 50 to 59 s each on one H100.", "HSE06 single point of the host alone in the dipole's cell, with a search for lower electronic states, in our DFT code (576 atoms): 49 s on one H100.", "r²SCAN relaxation of carriers that the clean core traps, in the dipole's cell, with a search for lower electronic states, in our DFT code, 6 runs (576 atoms): 59 to 169 s each on one H100.", "HSE06 single point of carriers that the clean core traps, in the dipole's cell, with a search for lower electronic states, in our DFT code, 3 runs (576 atoms): 52 to 53 s each on one H100.", "dielectric-dependent r²SCAN hybrid single point of the defect in the dipole's cell, with a search for lower electronic states, in our DFT code (576 atoms): 71 s on one H100.", "dielectric-dependent r²SCAN hybrid single point of the host alone in the dipole's cell, with a search for lower electronic states, in our DFT code (576 atoms): 70 s on one H100.", "r²SCAN relaxation of the host alone in the perfect supercell, with a search for lower electronic states, in our DFT code (576 atoms): 24 s on one H100.", "r²SCAN relaxation of the defect in the perfect supercell, with a search for lower electronic states, in our DFT code, 3 runs (576 atoms): 27 to 36 s each on one H100.", "HSE06 single point of the defect in the perfect supercell, with a search for lower electronic states, in our DFT code (576 atoms): 49 s on one H100.", "HSE06 single point of the host alone in the perfect supercell, with a search for lower electronic states, in our DFT code (576 atoms): 50 s on one H100.", "dielectric-dependent r²SCAN hybrid single point of the defect in the perfect supercell, with a search for lower electronic states, in our DFT code (576 atoms): 71 s on one H100.", "dielectric-dependent r²SCAN hybrid single point of the host alone in the perfect supercell, with a search for lower electronic states, in our DFT code (576 atoms): 72 s on one H100."]}